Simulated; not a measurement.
{"formula": "Hg6As2ICl2", "space_group": "P-1", "property": "electric field gradients and quadrupole couplings", "method": {"name": "r²SCAN+rVV10", "program": "dft", "known_error": "These runs use's own PAW data, which differ from the ground state's."}, "notes": ["The gradients are for atoms at rest. Vzz is the tensor's principal value of largest size. A coupling is the size of eQVzz/h, for the isotope's tabulated quadrupole moment Q (Stone, IAEA, INDC(NDS)-0833, 2021). A site's number counts its element's sites in the structure's order.", "Spin–orbit coupling is left out, which can move the gradients at and beside Hg and I. In our tests it moved some heavy elements' by next to nothing, and Bi's in Bi₂Se₃ by over half."], "caution": "Some of these results are doubtful; see the notes after them.", "structure": {"cell": {"a": 4.996, "b": 8.104, "c": 8.977, "alpha": 113.2, "beta": 88.54, "gamma": 108.78}, "sites": [["Hg", "2i", 0.2292, 0.224, 0.3809], ["Hg", "2i", 0.2195, 0.564, 0.3964], ["Hg", "2i", 0.4504, 0.7821, 0.1264], ["As", "2i", 0.2817, 0.9119, 0.4025], ["I", "1a", 0, 0, 0], ["Cl", "2i", 0.2985, 0.5252, 0.8467]], "relaxed_in": "r²SCAN+rVV10", "starting_structure": "a calculated one from the Alexandria database"}, "values": {"sites": {"Hg1": {"Vzz_1e21_V_per_m2": -37.3, "asymmetry": 0.46, "Vzz_axis": "along its bonds to As and Hg", "isotope": "201Hg", "quadrupole_coupling_size_MHz": 349, "highest_NQR_line_MHz": 180}, "Hg2": {"Vzz_1e21_V_per_m2": -37.0, "asymmetry": 0.25, "Vzz_axis": "along its bonds to As and Hg", "isotope": "201Hg", "quadrupole_coupling_size_MHz": 346, "highest_NQR_line_MHz": 175}, "Hg3": {"Vzz_1e21_V_per_m2": -43.1, "asymmetry": 0.31, "Vzz_axis": "at 16° to its shortest bond (to Cl)", "isotope": "201Hg", "quadrupole_coupling_size_MHz": 404, "highest_NQR_line_MHz": 205}, "As": {"Vzz_1e21_V_per_m2": 7.0, "asymmetry": 0.61, "isotope": "75As", "quadrupole_coupling_size_MHz": 52.6, "highest_NQR_line_MHz": 27.9}, "I": {"Vzz_1e21_V_per_m2": -25.0, "asymmetry": 0.99, "isotope": "127I", "quadrupole_coupling_size_MHz": 416, "highest_NQR_line_MHz": 110}, "Cl": {"Vzz_1e21_V_per_m2": 13.5, "asymmetry": 0.25, "isotope": "35Cl", "quadrupole_coupling_size_MHz": 26.6, "highest_NQR_line_MHz": 13.4}}}, "ground_state": {"method": "r²SCAN+rVV10", "program": "dft", "energy_above_hull_meV_per_atom": 86, "magnetic_order": "none"}, "notes_on_the_results": {"notes": ["At As, I and Cl, a coarser mesh of k-points may change the gradient by up to a quarter, or by 0.04 × 10²¹ V/m² where it is small.", "We haven't compared a gradient at Hg1, Hg2 and Hg3 with measurement, so the known error doesn't cover it.", "Where the asymmetry is near 1, Vzz's sign and axis say little.", "The remaining notes are on the crystal's structure and ground state.", "The crystal's relaxation moved far from the starting structure."]}, "run_times": {"this_property": ["r²SCAN+rVV10 single point with electric field gradients (11 atoms, 672 k-points): 81 s on 16 vCPUs (Intel Xeon).", "r²SCAN+rVV10 single point with electric field gradients on a coarser k-mesh as a check (11 atoms, 300 k-points): 88 s on 4 vCPUs (Intel Xeon).", "Together these used 27 vCPU-minutes."]}}